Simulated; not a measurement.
{"subject": "A step of wet etching: the Si–N bond of SiF₃–NHSiH₃, attacked in water by F⁻, with 3 further water molecules", "context": "The cluster is a free molecule that stands for one site of silicon nitride, with no lattice to hold it. The etchant is met in ammonium fluoride and buffered HF. Clusters and etchants are crossed systematically, so this needn't be a workable etch, and one step's rate isn't a film's etch rate.", "cluster_smiles": "F[Si:1](F)(F)[NH:2][SiH3]", "etchant_smiles": "[F-:3]", "numbered_atoms": "1 is the centre, 2 leaves it, and 3 or an atom like it attacks. Protons on N, O, S and halogens are free to move, so the names are of the starting forms.", "total_charge": -1, "method": {"search": "A learned potential (OrbMol-v2), with a correction for the solvent that we fitted to DFT, searched at random for the complexes, intermediates and saddles, with protons passing directly or by way of the other molecules. It kept only paths on which the named etchant breaks the named bond, though a water may bind the centre too, and which leave the cluster's other bonds whole. So an attack by another of the molecules, on another bond or on a capping group may be faster. Most of that search ran on a quicker network that we taught to copy the potential, which then refined the lowest. All structures are closed shells, so no path by way of radicals, or of the solid's own electrons and holes, was searched.", "structures_and_vibrations": "B3LYP-D4 in PySCF, in a C-PCM continuum of water with SMD's radii (but at least 2 Å for metals), then converged the lowest candidates, followed each saddle downhill to both its ends by relaxations in short steps, and gave the vibrations, by differences of its forces. Its basis is def2-SVP on H to F, and def2-TZVP on heavier atoms without the main groups' f functions, with diffuse functions on N, chalcogens and halogens. Every structure, vibration and energy here is from DFT or beyond. ", "energies": "Final energies are single points by PySCF, in the def2-TZVPD basis with density fitting, in SMD's continuum of water at 25 °C, with SMD18's radii for Br and I and at least 2 Å for each metal. Elements past Kr have def2's scalar-relativistic core potentials, and there is no other relativity, no spin–orbit coupling and no counterpoise correction. The second continuum is C-PCM, with 1.2 times the van der Waals radii (1.32 Å for H, and at least 2.4 Å for metals) and no surface tensions. The values in a vacuum are on the same structures. There most ions with two or more negative charges don't bind their last electrons, which only the basis holds in. CCSD(T) is a composite estimate of its basis limit in a vacuum, with ωB97M-V's solvation energy added: Hartree–Fock in quadruple zeta, MP2's correlation extrapolated from triple and quadruple zeta (both by PySCF), and Psi4's DLPNO-CCSD(T) less its local MP2 in triple zeta, with its normal cut-offs, but for a tight one on pairs and looser ones on triples. The bases are jun-cc-pV(n+d)Z for H, B to F and Al to Cl, cc-pwCVnZ for the d block, and aug-cc-pwCVnZ less its highest diffuse shell for the heavier p block, with core potentials from Cu on. The d block's outer cores and the heavier p block's d shells are correlated, and other cores are frozen. On 14 small reactions of ours, the local approximation was 0.014 eV (0.6% of their mean size) from canonical CCSD(T) on average, and at most 0.04 eV (3%), and bound every complex a little too weakly.", "charges_and_bond_orders": "Charges, Wiberg's bond orders (both in intrinsic atomic orbitals) and frontier levels are ωB97M-V's in SMD. Atoms are numbered by their lines in that point's own structure, and angles are in degrees.", "free_energies": "A free energy adds to each method's energy the zero-point and thermal terms of a rigid rotor and harmonic oscillator, with Grimme's free-rotor entropy for soft modes, at 1 mol/L. Each state is the lowest arrangement that was found for it, with no symmetry number or entropy of conformers, so values are for one bond. Changes of conformer and of hydrogen bonds, the moves of protons away from an intermediate's centre or within the reactants' and products' complexes, and a metal's uptake of water are all taken to be fast.", "barriers_and_rates": "The barrier is the largest rise in free energy along the path, from the separate reactants, their complex, or any intermediate that is reached before that rise's top. B3LYP-D4, with estimated thermal terms, judges which minima off the path are so reached. But where such a minimum seemed deep enough to raise the barrier, and its way in lay within about 30 kJ/mol of that top, ωB97M-V at 25 °C settles it for all methods. Every method's barrier is along the path that is lowest by ωB97M-V, which needn't be its own lowest. Rates are Eyring's, with no tunnelling or recrossing. The continuum is that of pure water at 25 °C at every temperature, which is a rough stand-in for a hot or concentrated bath, and its own entropy is counted in the energy. Bringing molecules together costs a gas's entropy here, so a barrier from the separate reactants probably grows too fast with temperature, by roughly 15 kJ/mol in 100 K, and these rates give no reliable activation energy."}, "known_errors": "These calculations missed their check against measurements, in every method. On 31 measured rates of molecules in water, ωB97M-V's barriers are 13 kJ/mol (17%) off on average, which is over a hundredfold in rate. It orders 49 of 53 clearly different pairs of molecules' rates rightly, but its differences are about as far off as the measured ones are large. Against 19 etch rates of Si, Ge and their compounds, each taken as one site's barrier, it's 27 kJ/mol (30%) off, and orders only 16 of 21 clear pairs rightly, so it doesn't predict selectivities. Its 22 activation energies are 30 kJ/mol (51%) too low on average. No molecule tested an oxidation, fluoride's attack on Si, or any bond of Si or Ge but Si–O, and nothing tested HfO₂, ZrO₂, a low-k film or any III–V compound but AlN. For Si–N bonds, ωB97M-V's barriers are 38 kJ/mol (40%) too low on average against six etch rates of silicon nitride, and they wrongly make it faster than silica in dilute HF. In our own tests, three new searches in place of the one, with an earlier and less thorough way of following them up, moved 102 barriers by 4 kJ/mol (6%) on average, 13 of them by over 10, and by at most 26. Converging and vibrating the structures again in a triple-zeta basis on every atom moved 21 smaller cases' barriers by 1.2 kJ/mol (1.4%) on average, and by at most 4. The forces leave out the grid's response. Adding it, on a finer grid, moved 34 structures' free energies by 0.3 kJ/mol on average (0.4% of a typical barrier), and by at most 3.", "separate_reactants": {"about": "The zero of every level is the cluster alone at 1 mol/L, and the etchant together with its waters at 1 mol/L, each in the continuum.", "cluster": {"centre": "Si2", "centre's_charge": 2.09, "centre's_neighbours": [{"atoms": "Si2–N5", "group": "NH(Si), which leaves", "length_ang": 1.665, "bond_order": 0.86, "charge": -1.22, "hydrogen_bonds_accepted": 0}, {"atoms": "Si2–F1", "group": "F", "length_ang": 1.595, "bond_order": 0.65, "charge": -0.57, "hydrogen_bonds_accepted": 0, "angle_from_the_leaving_atom": 115}, {"atoms": "Si2–F3", "group": "F", "length_ang": 1.59, "bond_order": 0.65, "charge": -0.57, "hydrogen_bonds_accepted": 0, "angle_from_the_leaving_atom": 111}, {"atoms": "Si2–F4", "group": "F", "length_ang": 1.592, "bond_order": 0.65, "charge": -0.57, "hydrogen_bonds_accepted": 0, "angle_from_the_leaving_atom": 113}], "highest_filled_eV": -10.574, "lowest_empty_eV": 0.729, "imaginary_modes_counted_as_real_per_cm": ["52i"]}, "etchant_with_its_waters": {"molecules": "F⁻ + 3 H₂O", "highest_filled_eV": -11.043, "imaginary_modes_counted_as_real_per_cm": ["44i"]}}, "mechanism": "associative: the centre takes a new group, and the bond breaks afterwards", "lowest_path_found": [{"point": "the reactants' complex", "molecules": "Si₂H₄NF₃ + F⁻ + 3 H₂O", "free_energy_at_25_C_kJ_per_mol": {"ωB97M-V": 21.0, "PBE0-D3(BJ)": 20.4, "r²SCAN-D4": 16.4, "LC-ωPBE-D3(BJ)": 23.7, "CCSD(T)": 22.5, "ωB97M-V in C-PCM": 23.7}, "energy_without_thermal_terms_by_ωB97M-V_kJ_per_mol": -35.4, "centre": "Si2", "centre's_charge": 2.06, "centre's_neighbours": [{"atoms": "Si2–N5", "group": "NH(Si), which leaves", "length_ang": 1.658, "bond_order": 0.88, "charge": -1.24, "hydrogen_bonds_accepted": 0}, {"atoms": "Si2–F1", "group": "F", "length_ang": 1.596, "bond_order": 0.65, "charge": -0.57, "hydrogen_bonds_accepted": 0, "angle_from_the_leaving_atom": 113}, {"atoms": "Si2–F3", "group": "F", "length_ang": 1.595, "bond_order": 0.65, "charge": -0.57, "hydrogen_bonds_accepted": 0, "angle_from_the_leaving_atom": 112}, {"atoms": "Si2–F4", "group": "F", "length_ang": 1.598, "bond_order": 0.64, "charge": -0.57, "hydrogen_bonds_accepted": 0, "angle_from_the_leaving_atom": 116}]}, {"point": "saddle 1", "what": "Between the two ends of its descents, Si2–F7 forms.", "unstable_mode_per_cm": "27i", "that_mode_mostly_changes": ["Si2–F7"], "free_energy_at_25_C_kJ_per_mol": {"ωB97M-V": 19.8, "PBE0-D3(BJ)": 21.3, "r²SCAN-D4": 15.6, "LC-ωPBE-D3(BJ)": 22.3, "CCSD(T)": 21.8, "ωB97M-V in C-PCM": 23.9}, "energy_without_thermal_terms_by_ωB97M-V_kJ_per_mol": -33.2, "note": "By ωB97M-V, with the thermal terms, it lies under a neighbouring minimum, and so is no barrier from that side.", "centre": "Si2", "centre's_charge": 2.07, "centre's_neighbours": [{"atoms": "Si2–N5", "group": "NH(Si), which leaves", "length_ang": 1.661, "bond_order": 0.86, "charge": -1.22, "hydrogen_bonds_accepted": 0}, {"atoms": "Si2–F1", "group": "F", "length_ang": 1.595, "bond_order": 0.65, "charge": -0.57, "hydrogen_bonds_accepted": 0, "angle_from_the_leaving_atom": 115}, {"atoms": "Si2–F3", "group": "F", "length_ang": 1.595, "bond_order": 0.65, "charge": -0.57, "hydrogen_bonds_accepted": 0, "angle_from_the_leaving_atom": 115}, {"atoms": "Si2–F4", "group": "F", "length_ang": 1.595, "bond_order": 0.65, "charge": -0.57, "hydrogen_bonds_accepted": 0, "angle_from_the_leaving_atom": 111}, {"atoms": "Si2–F7", "group": "F", "length_ang": 3.151, "bond_order": 0, "charge": -0.68, "hydrogen_bonds_accepted": 4, "angle_from_the_leaving_atom": 61}], "other_imaginary_modes_counted_as_real_per_cm": ["32i"]}, {"point": "intermediate 1", "what": "an adduct", "molecules": "Si₂H₄NF₄⁻ + 3 H₂O", "free_energy_at_25_C_kJ_per_mol": {"ωB97M-V": -32.5, "PBE0-D3(BJ)": -26.8, "r²SCAN-D4": -33.4, "LC-ωPBE-D3(BJ)": -26.6, "CCSD(T)": -28.8, "ωB97M-V in C-PCM": -36.1}, "energy_without_thermal_terms_by_ωB97M-V_kJ_per_mol": -105.5, "centre": "Si2", "centre's_charge": 2.0, "centre's_neighbours": [{"atoms": "Si2–N5", "group": "NH(Si), which leaves", "length_ang": 1.725, "bond_order": 0.75, "charge": -1.19, "hydrogen_bonds_accepted": 1}, {"atoms": "Si2–F1", "group": "F", "length_ang": 1.734, "bond_order": 0.46, "charge": -0.61, "hydrogen_bonds_accepted": 1, "angle_from_the_leaving_atom": 90}, {"atoms": "Si2–F3", "group": "F", "length_ang": 1.639, "bond_order": 0.59, "charge": -0.6, "hydrogen_bonds_accepted": 0, "angle_from_the_leaving_atom": 124}, {"atoms": "Si2–F4", "group": "F", "length_ang": 1.64, "bond_order": 0.59, "charge": -0.6, "hydrogen_bonds_accepted": 0, "angle_from_the_leaving_atom": 123}, {"atoms": "Si2–F7", "group": "F", "length_ang": 1.691, "bond_order": 0.52, "charge": -0.65, "hydrogen_bonds_accepted": 0, "angle_from_the_leaving_atom": 93}]}, {"point": "saddle 2", "what": "Between the two ends of its descents, Si2–O8 forms.", "unstable_mode_per_cm": "94i", "that_mode_mostly_changes": ["Si2–O8"], "free_energy_at_25_C_kJ_per_mol": {"ωB97M-V": -0.7, "PBE0-D3(BJ)": 11.9, "r²SCAN-D4": 0.0, "LC-ωPBE-D3(BJ)": 10.6, "CCSD(T)": 7.8, "ωB97M-V in C-PCM": -7.1}, "energy_without_thermal_terms_by_ωB97M-V_kJ_per_mol": -76.4, "centre": "Si2", "centre's_charge": 1.97, "centre's_neighbours": [{"atoms": "Si2–N5", "group": "NH(Si), which leaves", "length_ang": 1.748, "bond_order": 0.71, "charge": -1.2, "hydrogen_bonds_accepted": 0}, {"atoms": "Si2–F1", "group": "F", "length_ang": 1.727, "bond_order": 0.47, "charge": -0.6, "hydrogen_bonds_accepted": 1, "angle_from_the_leaving_atom": 88}, {"atoms": "Si2–F3", "group": "F", "length_ang": 1.657, "bond_order": 0.56, "charge": -0.63, "hydrogen_bonds_accepted": 0, "angle_from_the_leaving_atom": 105}, {"atoms": "Si2–F4", "group": "F", "length_ang": 1.671, "bond_order": 0.56, "charge": -0.62, "hydrogen_bonds_accepted": 0, "angle_from_the_leaving_atom": 157}, {"atoms": "Si2–F7", "group": "F", "length_ang": 1.685, "bond_order": 0.53, "charge": -0.64, "hydrogen_bonds_accepted": 0, "angle_from_the_leaving_atom": 92}, {"atoms": "Si2–O8", "group": "OH₂", "length_ang": 2.518, "bond_order": 0.14, "charge": -0.77, "hydrogen_bonds_accepted": 0, "angle_from_the_leaving_atom": 82}]}, {"point": "intermediate 2", "what": "an adduct", "molecules": "Si₂H₆NOF₄⁻ + 2 H₂O", "free_energy_at_25_C_kJ_per_mol": {"ωB97M-V": -3.6, "PBE0-D3(BJ)": 8.9, "r²SCAN-D4": -4.5, "LC-ωPBE-D3(BJ)": 5.7, "CCSD(T)": 6.5, "ωB97M-V in C-PCM": -10.0}, "energy_without_thermal_terms_by_ωB97M-V_kJ_per_mol": -83.9, "centre": "Si2", "centre's_charge": 1.94, "centre's_neighbours": [{"atoms": "Si2–N5", "group": "NH(Si), which leaves", "length_ang": 1.781, "bond_order": 0.65, "charge": -1.21, "hydrogen_bonds_accepted": 0}, {"atoms": "Si2–F1", "group": "F", "length_ang": 1.699, "bond_order": 0.52, "charge": -0.65, "hydrogen_bonds_accepted": 0, "angle_from_the_leaving_atom": 170}, {"atoms": "Si2–F3", "group": "F", "length_ang": 1.703, "bond_order": 0.49, "charge": -0.64, "hydrogen_bonds_accepted": 0, "angle_from_the_leaving_atom": 90}, {"atoms": "Si2–F4", "group": "F", "length_ang": 1.729, "bond_order": 0.47, "charge": -0.62, "hydrogen_bonds_accepted": 1, "angle_from_the_leaving_atom": 91}, {"atoms": "Si2–F7", "group": "F", "length_ang": 1.691, "bond_order": 0.52, "charge": -0.65, "hydrogen_bonds_accepted": 0, "angle_from_the_leaving_atom": 99}, {"atoms": "Si2–O8", "group": "OH₂", "length_ang": 2.002, "bond_order": 0.33, "charge": -0.7, "hydrogen_bonds_accepted": 0, "angle_from_the_leaving_atom": 88}]}, {"point": "saddle 3", "what": "Between the two ends of its descents, H11 moves from O10 to N5 and H19 moves from O9 to O10.", "unstable_mode_per_cm": "1088i", "that_mode_mostly_changes": ["O10–H11", "N5–H11"], "free_energy_at_25_C_kJ_per_mol": {"ωB97M-V": 17.2, "PBE0-D3(BJ)": 18.3, "r²SCAN-D4": 0.6, "LC-ωPBE-D3(BJ)": 18.3, "CCSD(T)": 29.3, "ωB97M-V in C-PCM": 12.2}, "energy_without_thermal_terms_by_ωB97M-V_kJ_per_mol": -58.7, "centre": "Si2", "centre's_charge": 1.95, "centre's_neighbours": [{"atoms": "Si2–N5", "group": "NH₂(Si), which leaves", "length_ang": 1.89, "bond_order": 0.52, "charge": -1.06, "hydrogen_bonds_accepted": 0}, {"atoms": "Si2–F1", "group": "F", "length_ang": 1.689, "bond_order": 0.52, "charge": -0.64, "hydrogen_bonds_accepted": 0, "angle_from_the_leaving_atom": 92}, {"atoms": "Si2–F3", "group": "F", "length_ang": 1.72, "bond_order": 0.47, "charge": -0.62, "hydrogen_bonds_accepted": 1, "angle_from_the_leaving_atom": 89}, {"atoms": "Si2–F4", "group": "F", "length_ang": 1.689, "bond_order": 0.53, "charge": -0.64, "hydrogen_bonds_accepted": 0, "angle_from_the_leaving_atom": 176}, {"atoms": "Si2–F7", "group": "F", "length_ang": 1.689, "bond_order": 0.51, "charge": -0.65, "hydrogen_bonds_accepted": 0, "angle_from_the_leaving_atom": 89}, {"atoms": "Si2–O9", "group": "OH₂", "length_ang": 1.89, "bond_order": 0.41, "charge": -0.74, "hydrogen_bonds_accepted": 0, "angle_from_the_leaving_atom": 89}], "other_changing_bonds": [{"atoms": "N5–H11", "length_ang": 1.266, "bond_order": 0.46}, {"atoms": "O9–H19", "length_ang": 1.047, "bond_order": 0.61}, {"atoms": "O10–H11", "length_ang": 1.255, "bond_order": 0.39}, {"atoms": "O10–H19", "length_ang": 1.477, "bond_order": 0.23}]}, {"point": "intermediate 3", "what": "an adduct", "molecules": "Si₂H₆NOF₄⁻ + 2 H₂O", "free_energy_at_25_C_kJ_per_mol": {"ωB97M-V": -53.1, "PBE0-D3(BJ)": -41.5, "r²SCAN-D4": -54.3, "LC-ωPBE-D3(BJ)": -48.1, "CCSD(T)": -43.7, "ωB97M-V in C-PCM": -57.2}, "energy_without_thermal_terms_by_ωB97M-V_kJ_per_mol": -139.7, "centre": "Si2", "centre's_charge": 1.96, "centre's_neighbours": [{"atoms": "Si2–N5", "group": "NH₂(Si), which leaves", "length_ang": 1.987, "bond_order": 0.4, "charge": -0.94, "hydrogen_bonds_accepted": 0}, {"atoms": "Si2–F1", "group": "F", "length_ang": 1.709, "bond_order": 0.51, "charge": -0.61, "hydrogen_bonds_accepted": 1, "angle_from_the_leaving_atom": 177}, {"atoms": "Si2–F3", "group": "F", "length_ang": 1.702, "bond_order": 0.51, "charge": -0.65, "hydrogen_bonds_accepted": 0, "angle_from_the_leaving_atom": 86}, {"atoms": "Si2–F4", "group": "F", "length_ang": 1.706, "bond_order": 0.5, "charge": -0.66, "hydrogen_bonds_accepted": 0, "angle_from_the_leaving_atom": 88}, {"atoms": "Si2–F7", "group": "F", "length_ang": 1.694, "bond_order": 0.5, "charge": -0.65, "hydrogen_bonds_accepted": 0, "angle_from_the_leaving_atom": 87}, {"atoms": "Si2–O9", "group": "OH", "length_ang": 1.748, "bond_order": 0.55, "charge": -0.88, "hydrogen_bonds_accepted": 1, "angle_from_the_leaving_atom": 89}]}, {"point": "saddle 4", "what": "Between the two ends of its descents, Si2–N5 breaks.", "unstable_mode_per_cm": "60i", "that_mode_mostly_changes": ["Si2–N5"], "free_energy_at_25_C_kJ_per_mol": {"ωB97M-V": -35.6, "PBE0-D3(BJ)": -25.6, "r²SCAN-D4": -37.5, "LC-ωPBE-D3(BJ)": -26.1, "CCSD(T)": -29.5, "ωB97M-V in C-PCM": -40.4}, "energy_without_thermal_terms_by_ωB97M-V_kJ_per_mol": -107.5, "centre": "Si2", "centre's_charge": 2.04, "centre's_neighbours": [{"atoms": "Si2–N5", "group": "NH₂(Si), which leaves", "length_ang": 3.167, "bond_order": 0.04, "charge": -1.02, "hydrogen_bonds_accepted": 0}, {"atoms": "Si2–F1", "group": "F", "length_ang": 1.636, "bond_order": 0.58, "charge": -0.61, "hydrogen_bonds_accepted": 0, "angle_from_the_leaving_atom": 174}, {"atoms": "Si2–F3", "group": "F", "length_ang": 1.647, "bond_order": 0.58, "charge": -0.61, "hydrogen_bonds_accepted": 0, "angle_from_the_leaving_atom": 68}, {"atoms": "Si2–F4", "group": "F", "length_ang": 1.694, "bond_order": 0.51, "charge": -0.62, "hydrogen_bonds_accepted": 1, "angle_from_the_leaving_atom": 85}, {"atoms": "Si2–F7", "group": "F", "length_ang": 1.691, "bond_order": 0.53, "charge": -0.64, "hydrogen_bonds_accepted": 0, "angle_from_the_leaving_atom": 87}, {"atoms": "Si2–O8", "group": "OH", "length_ang": 1.68, "bond_order": 0.68, "charge": -0.88, "hydrogen_bonds_accepted": 1, "angle_from_the_leaving_atom": 75}]}, {"point": "the products' complex", "molecules": "SiHOF₄⁻ + SiH₅N + 2 H₂O", "free_energy_at_25_C_kJ_per_mol": {"ωB97M-V": -51.6, "PBE0-D3(BJ)": -46.4, "r²SCAN-D4": -56.5, "LC-ωPBE-D3(BJ)": -44.1, "CCSD(T)": -47.8, "ωB97M-V in C-PCM": -59.1}, "energy_without_thermal_terms_by_ωB97M-V_kJ_per_mol": -125.8, "centre": "Si2", "centre's_charge": 2.03, "centre's_neighbours": [{"atoms": "Si2–N5", "group": "NH₂(Si), which leaves", "length_ang": 3.942, "bond_order": 0, "charge": -1.0, "hydrogen_bonds_accepted": 1}, {"atoms": "Si2–F1", "group": "F", "length_ang": 1.645, "bond_order": 0.58, "charge": -0.6, "hydrogen_bonds_accepted": 0}, {"atoms": "Si2–F3", "group": "F", "length_ang": 1.713, "bond_order": 0.5, "charge": -0.64, "hydrogen_bonds_accepted": 1}, {"atoms": "Si2–F4", "group": "F", "length_ang": 1.643, "bond_order": 0.59, "charge": -0.61, "hydrogen_bonds_accepted": 0}, {"atoms": "Si2–F7", "group": "F", "length_ang": 1.692, "bond_order": 0.52, "charge": -0.65, "hydrogen_bonds_accepted": 0}, {"atoms": "Si2–O8", "group": "OH", "length_ang": 1.646, "bond_order": 0.75, "charge": -0.95, "hydrogen_bonds_accepted": 0}]}], "barrier": {"at_25_C_kJ_per_mol": {"ωB97M-V": 49.8, "PBE0-D3(BJ)": 45.1, "r²SCAN-D4": 34.0, "LC-ωPBE-D3(BJ)": 44.9, "CCSD(T)": 58.1, "ωB97M-V in C-PCM": 48.4}, "range_over_the_methods_kJ_per_mol": 24.1, "that_range_as_percent_of_ωB97M-V's_barrier": 48, "by_ωB97M-V_it_runs": "from intermediate 1 to saddle 3", "its_parts_by_ωB97M-V_kJ_per_mol": {"energy_in_a_vacuum": 73.8, "the_continuum": -27.0, "zero_point_energy": -6.9, "thermal_enthalpy": -7.1, "minus_T_times_entropy": 16.9}, "the_same_rise_by_the_structures'_B3LYP-D4_kJ_per_mol": 50.4}, "rates": [{"celsius": 25, "barrier_by_ωB97M-V_kJ_per_mol": 49.8, "log10_of_the_rate_per_second_with_1_mol_per_L_of_etchant": {"ωB97M-V": 4.1, "PBE0-D3(BJ)": 4.9, "r²SCAN-D4": 6.8, "LC-ωPBE-D3(BJ)": 4.9, "CCSD(T)": 2.6, "ωB97M-V in C-PCM": 4.3}}, {"celsius": 80, "barrier_by_ωB97M-V_kJ_per_mol": 52.2, "log10_of_the_rate_per_second_with_1_mol_per_L_of_etchant": {"ωB97M-V": 5.1, "PBE0-D3(BJ)": 5.8, "r²SCAN-D4": 7.5, "LC-ωPBE-D3(BJ)": 5.9, "CCSD(T)": 3.9, "ωB97M-V in C-PCM": 5.4}}], "another_path": {"mechanism": "associative: the centre takes a new group, and the bond breaks afterwards", "points": ["the reactants' complex", {"point": "saddle 5", "what": "Between the two ends of its descents, Si2–O8 forms.", "unstable_mode_per_cm": "41i", "that_mode_mostly_changes": ["Si2–O8"], "free_energy_at_25_C_kJ_per_mol": {"ωB97M-V": 24.5, "PBE0-D3(BJ)": 26.3, "r²SCAN-D4": 20.7, "LC-ωPBE-D3(BJ)": 29.0, "CCSD(T)": 27.9, "ωB97M-V in C-PCM": 26.2}, "energy_without_thermal_terms_by_ωB97M-V_kJ_per_mol": -35.4, "centre": "Si2", "centre's_charge": 2.06, "centre's_neighbours": [{"atoms": "Si2–N5", "group": "NH(Si), which leaves", "length_ang": 1.663, "bond_order": 0.87, "charge": -1.23, "hydrogen_bonds_accepted": 0}, {"atoms": "Si2–F1", "group": "F", "length_ang": 1.596, "bond_order": 0.65, "charge": -0.57, "hydrogen_bonds_accepted": 0, "angle_from_the_leaving_atom": 118}, {"atoms": "Si2–F3", "group": "F", "length_ang": 1.594, "bond_order": 0.65, "charge": -0.57, "hydrogen_bonds_accepted": 0, "angle_from_the_leaving_atom": 117}, {"atoms": "Si2–F4", "group": "F", "length_ang": 1.605, "bond_order": 0.63, "charge": -0.58, "hydrogen_bonds_accepted": 0, "angle_from_the_leaving_atom": 107}, {"atoms": "Si2–O8", "group": "OH₂", "length_ang": 2.995, "bond_order": 0.06, "charge": -0.83, "hydrogen_bonds_accepted": 0, "angle_from_the_leaving_atom": 80}]}, {"point": "intermediate 4", "what": "an adduct", "molecules": "Si₂H₆NOF₃ + F⁻ + 2 H₂O", "free_energy_at_25_C_kJ_per_mol": {"ωB97M-V": 5.6, "PBE0-D3(BJ)": 5.2, "r²SCAN-D4": -3.4, "LC-ωPBE-D3(BJ)": 6.4, "CCSD(T)": 14.1, "ωB97M-V in C-PCM": -1.3}, "energy_without_thermal_terms_by_ωB97M-V_kJ_per_mol": -67.8, "centre": "Si2", "centre's_charge": 1.97, "centre's_neighbours": [{"atoms": "Si2–N5", "group": "NH(Si), which leaves", "length_ang": 1.714, "bond_order": 0.78, "charge": -1.2, "hydrogen_bonds_accepted": 0}, {"atoms": "Si2–F1", "group": "F", "length_ang": 1.698, "bond_order": 0.51, "charge": -0.63, "hydrogen_bonds_accepted": 0, "angle_from_the_leaving_atom": 92}, {"atoms": "Si2–F3", "group": "F", "length_ang": 1.639, "bond_order": 0.59, "charge": -0.61, "hydrogen_bonds_accepted": 0, "angle_from_the_leaving_atom": 123}, {"atoms": "Si2–F4", "group": "F", "length_ang": 1.641, "bond_order": 0.58, "charge": -0.61, "hydrogen_bonds_accepted": 0, "angle_from_the_leaving_atom": 122}, {"atoms": "Si2–O8", "group": "OH₂", "length_ang": 1.819, "bond_order": 0.47, "charge": -0.77, "hydrogen_bonds_accepted": 0, "angle_from_the_leaving_atom": 93}]}, {"point": "saddle 6", "what": "Between the two ends of its descents, H17 moves from O10 to F7 and H20 moves from O8 to O10.", "unstable_mode_per_cm": "448i", "that_mode_mostly_changes": ["O10–H20", "O8–H20"], "free_energy_at_25_C_kJ_per_mol": {"ωB97M-V": 18.4, "PBE0-D3(BJ)": 13.3, "r²SCAN-D4": 2.9, "LC-ωPBE-D3(BJ)": 15.7, "CCSD(T)": 29.7, "ωB97M-V in C-PCM": 9.9}, "energy_without_thermal_terms_by_ωB97M-V_kJ_per_mol": -51.8, "centre": "Si2", "centre's_charge": 1.97, "centre's_neighbours": [{"atoms": "Si2–N5", "group": "NH(Si), which leaves", "length_ang": 1.718, "bond_order": 0.77, "charge": -1.2, "hydrogen_bonds_accepted": 0}, {"atoms": "Si2–F1", "group": "F", "length_ang": 1.644, "bond_order": 0.59, "charge": -0.61, "hydrogen_bonds_accepted": 0, "angle_from_the_leaving_atom": 121}, {"atoms": "Si2–F3", "group": "F", "length_ang": 1.708, "bond_order": 0.48, "charge": -0.65, "hydrogen_bonds_accepted": 0, "angle_from_the_leaving_atom": 91}, {"atoms": "Si2–F4", "group": "F", "length_ang": 1.7, "bond_order": 0.51, "charge": -0.66, "hydrogen_bonds_accepted": 0, "angle_from_the_leaving_atom": 93}, {"atoms": "Si2–O8", "group": "OH₂", "length_ang": 1.708, "bond_order": 0.59, "charge": -0.77, "hydrogen_bonds_accepted": 0, "angle_from_the_leaving_atom": 125}], "other_changing_bonds": [{"atoms": "F7–H17", "length_ang": 1.392, "bond_order": 0.23}, {"atoms": "O8–H20", "length_ang": 1.144, "bond_order": 0.47}, {"atoms": "O10–H17", "length_ang": 1.051, "bond_order": 0.61}, {"atoms": "O10–H20", "length_ang": 1.278, "bond_order": 0.36}]}, {"point": "intermediate 5", "what": "an adduct", "molecules": "Si₂H₅NOF₃⁻ + HF + 2 H₂O", "free_energy_at_25_C_kJ_per_mol": {"ωB97M-V": -8.6, "PBE0-D3(BJ)": -7.0, "r²SCAN-D4": -12.5, "LC-ωPBE-D3(BJ)": -5.8, "CCSD(T)": -2.0, "ωB97M-V in C-PCM": -17.9}, "energy_without_thermal_terms_by_ωB97M-V_kJ_per_mol": -83.5, "centre": "Si2", "centre's_charge": 1.95, "centre's_neighbours": [{"atoms": "Si2–N5", "group": "NH(Si), which leaves", "length_ang": 1.721, "bond_order": 0.76, "charge": -1.2, "hydrogen_bonds_accepted": 0}, {"atoms": "Si2–F1", "group": "F", "length_ang": 1.647, "bond_order": 0.58, "charge": -0.61, "hydrogen_bonds_accepted": 0, "angle_from_the_leaving_atom": 121}, {"atoms": "Si2–F3", "group": "F", "length_ang": 1.724, "bond_order": 0.48, "charge": -0.65, "hydrogen_bonds_accepted": 0, "angle_from_the_leaving_atom": 90}, {"atoms": "Si2–F4", "group": "F", "length_ang": 1.729, "bond_order": 0.47, "charge": -0.63, "hydrogen_bonds_accepted": 1, "angle_from_the_leaving_atom": 92}, {"atoms": "Si2–O8", "group": "OH", "length_ang": 1.684, "bond_order": 0.67, "charge": -0.89, "hydrogen_bonds_accepted": 1, "angle_from_the_leaving_atom": 124}]}, {"point": "saddle 7", "what": "Between the two ends of its descents, H16 moves from F7 to N5.", "unstable_mode_per_cm": "388i", "that_mode_mostly_changes": ["F7–H16", "N5–H16"], "free_energy_at_25_C_kJ_per_mol": {"ωB97M-V": -1.1, "PBE0-D3(BJ)": -2.1, "r²SCAN-D4": -10.7, "LC-ωPBE-D3(BJ)": -2.0, "CCSD(T)": 8.0, "ωB97M-V in C-PCM": -2.4}, "energy_without_thermal_terms_by_ωB97M-V_kJ_per_mol": -69.3, "centre": "Si2", "centre's_charge": 1.98, "centre's_neighbours": [{"atoms": "Si2–N5", "group": "NH₂(Si), which leaves", "length_ang": 1.805, "bond_order": 0.6, "charge": -1.06, "hydrogen_bonds_accepted": 0}, {"atoms": "Si2–F1", "group": "F", "length_ang": 1.636, "bond_order": 0.6, "charge": -0.6, "hydrogen_bonds_accepted": 0, "angle_from_the_leaving_atom": 118}, {"atoms": "Si2–F3", "group": "F", "length_ang": 1.72, "bond_order": 0.49, "charge": -0.63, "hydrogen_bonds_accepted": 1, "angle_from_the_leaving_atom": 89}, {"atoms": "Si2–F4", "group": "F", "length_ang": 1.695, "bond_order": 0.5, "charge": -0.64, "hydrogen_bonds_accepted": 0, "angle_from_the_leaving_atom": 89}, {"atoms": "Si2–O8", "group": "OH", "length_ang": 1.656, "bond_order": 0.74, "charge": -0.91, "hydrogen_bonds_accepted": 0, "angle_from_the_leaving_atom": 122}], "other_changing_bonds": [{"atoms": "N5–H16", "length_ang": 1.239, "bond_order": 0.47}, {"atoms": "F7–H16", "length_ang": 1.204, "bond_order": 0.35}]}, {"point": "intermediate 6", "what": "an adduct", "molecules": "Si₂H₆NOF₃ + F⁻ + 2 H₂O", "free_energy_at_25_C_kJ_per_mol": {"ωB97M-V": -14.5, "PBE0-D3(BJ)": -11.4, "r²SCAN-D4": -20.9, "LC-ωPBE-D3(BJ)": -13.8, "CCSD(T)": -7.5, "ωB97M-V in C-PCM": -16.2}, "energy_without_thermal_terms_by_ωB97M-V_kJ_per_mol": -91.2, "centre": "Si2", "centre's_charge": 2.0, "centre's_neighbours": [{"atoms": "Si2–N5", "group": "NH₂(Si), which leaves", "length_ang": 1.992, "bond_order": 0.42, "charge": -0.95, "hydrogen_bonds_accepted": 0}, {"atoms": "Si2–F1", "group": "F", "length_ang": 1.64, "bond_order": 0.58, "charge": -0.6, "hydrogen_bonds_accepted": 0, "angle_from_the_leaving_atom": 85}, {"atoms": "Si2–F3", "group": "F", "length_ang": 1.636, "bond_order": 0.59, "charge": -0.6, "hydrogen_bonds_accepted": 0, "angle_from_the_leaving_atom": 86}, {"atoms": "Si2–F4", "group": "F", "length_ang": 1.671, "bond_order": 0.55, "charge": -0.63, "hydrogen_bonds_accepted": 0, "angle_from_the_leaving_atom": 173}, {"atoms": "Si2–O9", "group": "OH", "length_ang": 1.626, "bond_order": 0.79, "charge": -0.95, "hydrogen_bonds_accepted": 0, "angle_from_the_leaving_atom": 93}]}, {"point": "saddle 8", "what": "Between the two ends of its descents, Si2–F7 forms.", "unstable_mode_per_cm": "111i", "that_mode_mostly_changes": ["Si2–F7"], "free_energy_at_25_C_kJ_per_mol": {"ωB97M-V": 23.8, "PBE0-D3(BJ)": 30.7, "r²SCAN-D4": 17.5, "LC-ωPBE-D3(BJ)": 28.7, "CCSD(T)": 36.1, "ωB97M-V in C-PCM": 18.3}, "energy_without_thermal_terms_by_ωB97M-V_kJ_per_mol": -60.2, "centre": "Si2", "centre's_charge": 1.98, "centre's_neighbours": [{"atoms": "Si2–N5", "group": "NH₂(Si), which leaves", "length_ang": 1.954, "bond_order": 0.44, "charge": -0.95, "hydrogen_bonds_accepted": 0}, {"atoms": "Si2–F1", "group": "F", "length_ang": 1.64, "bond_order": 0.57, "charge": -0.61, "hydrogen_bonds_accepted": 0, "angle_from_the_leaving_atom": 91}, {"atoms": "Si2–F3", "group": "F", "length_ang": 1.671, "bond_order": 0.56, "charge": -0.62, "hydrogen_bonds_accepted": 0, "angle_from_the_leaving_atom": 172}, {"atoms": "Si2–F4", "group": "F", "length_ang": 1.65, "bond_order": 0.57, "charge": -0.61, "hydrogen_bonds_accepted": 0, "angle_from_the_leaving_atom": 85}, {"atoms": "Si2–F7", "group": "F", "length_ang": 2.697, "bond_order": 0.1, "charge": -0.71, "hydrogen_bonds_accepted": 2, "angle_from_the_leaving_atom": 91}, {"atoms": "Si2–O8", "group": "OH", "length_ang": 1.661, "bond_order": 0.71, "charge": -0.92, "hydrogen_bonds_accepted": 0, "angle_from_the_leaving_atom": 87}]}, "intermediate 3", "saddle 4", "the products' complex"], "barrier_at_25_C_kJ_per_mol": {"ωB97M-V": 57.1, "PBE0-D3(BJ)": 57.6, "r²SCAN-D4": 54.1, "LC-ωPBE-D3(BJ)": 55.6, "CCSD(T)": 64.9, "ωB97M-V in C-PCM": 62.3}}, "net_reaction": {"about": "That bond's reaction with the neutral reagent, between separate molecules in the continuum with no explicit water, each at 1 mol/L but for water, which is pure. Against eight measured equilibria, ωB97M-V's net reactions are 28 kJ/mol (109%) too favourable for the four in which HF replaces a borate's OH, and 6 (47%) off on average for the rest. Against the NBS tables (Wagman et al., J. Phys. Chem. Ref. Data 11, Suppl. 2, 1982), ωB97M-V in SMD hydrates a lone HF 14 kJ/mol (43%) too weakly, and a water 4 kJ/mol (16%) too strongly, which by itself makes the side with HF too high.", "smiles": "F + F[Si](F)(F)N[SiH3] >> F[Si](F)(F)F + N[SiH3]", "free_energy_at_25_C_kJ_per_mol": {"ωB97M-V": -42.2, "PBE0-D3(BJ)": -39.2, "r²SCAN-D4": -49.1, "LC-ωPBE-D3(BJ)": -36.0, "CCSD(T)": -45.0, "ωB97M-V in C-PCM": -45.2}, "energy_without_thermal_terms_by_ωB97M-V_kJ_per_mol": -36.1}, "other_saddles_or_held_points": {"about": "These are the structures' own B3LYP-D4 energies, with no thermal terms, above the reactants' complex. None is on the paths above.", "list": [{"between": ["intermediate 6", "an adduct"], "is_a_saddle": true, "energy_kJ_per_mol": -23.0, "changing_bonds_ang": ["Si–O 2.81"]}, {"between": ["intermediate 6", "an adduct"], "is_a_saddle": true, "energy_kJ_per_mol": -22.8, "changing_bonds_ang": ["Si–O 2.79"]}, {"between": ["intermediate 5", "intermediate 3"], "is_a_saddle": true, "energy_kJ_per_mol": -5.6, "changing_bonds_ang": ["Si–F 2.65", "F–H 1.60"]}, {"between": ["the reactants' complex", "intermediate 5"], "is_a_saddle": true, "energy_kJ_per_mol": 3.7, "changing_bonds_ang": ["Si–O 2.73"]}]}, "starts_in_the_search": 8704, "doubts": ["Some of these results are doubtful; see the notes after them."], "series": ["Si–NHSiH₃, with NH₂ or F on the centre, in which what changes is the number of F groups on the centre", "Si–NHSiH₃, with OH or F on the centre, in which what changes is the number of F groups on the centre", "SiF–NHSiH₃, with F or NHSiH₃ on the centre, in which what changes is the number of NHSiH₃ groups on the centre", "SiF₃ bound to N, in which what changes is the group that leaves", "SiF₃ bound to SiH₃ through a bridge, in which what changes is the bridge", "SiF₃–NHSiH₃ with each etchant"], "structures_ang": {"the separate cluster": ["F -2.493 -0.786 0.443", "Si -0.960 -1.150 0.191", "F -0.866 -1.523 -1.352", "F -0.737 -2.488 1.025", "N 0.131 0.044 0.590", "Si 0.981 1.204 -0.412", "H 0.312 0.137 1.595", "H 0.671 2.580 0.040", "H 0.517 0.998 -1.800", "H 2.444 0.985 -0.320"], "the reactants' complex": ["F 1.348 -2.249 -0.736", "Si 0.930 -1.016 -1.659", "F 0.446 -1.625 -3.051", "F 2.316 -0.304 -2.013", "N -0.230 -0.059 -0.961", "Si -1.487 0.911 -1.678", "F 0.014 0.086 1.768", "O -0.317 -2.513 1.989", "O 2.596 0.268 1.328", "O -1.742 2.020 1.941", "H -0.160 0.012 0.080", "H -1.284 2.347 -1.370", "H -2.816 0.501 -1.165", "H -1.429 0.706 -3.144", "H 0.138 -2.857 1.206", "H -0.201 -1.529 1.923", "H 1.625 0.237 1.526", "H 2.700 1.027 0.736", "H -1.386 2.737 1.396", "H -1.060 1.299 1.885"], "saddle 1": ["F 0.362 1.903 -1.350", "Si -0.518 0.579 -1.487", "F -1.921 0.975 -0.839", "F -0.801 0.414 -3.048", "N 0.178 -0.792 -0.860", "Si 0.651 -2.320 -1.544", "F 0.179 0.504 1.585", "O 2.729 0.922 1.134", "O -0.836 2.910 1.780", "O -1.915 -0.974 2.149", "H 0.347 -0.654 0.152", "H 2.106 -2.543 -1.360", "H 0.325 -2.292 -2.988", "H -0.078 -3.431 -0.885", "H 1.763 0.769 1.309", "H 2.821 0.805 0.177", "H -1.577 2.931 1.158", "H -0.461 1.993 1.692", "H -1.124 -0.413 1.937", "H -2.229 -1.285 1.288"], "intermediate 1": ["F 0.351 -1.764 0.389", "Si 1.652 -0.964 -0.433", "F 2.406 -2.413 -0.563", "F 1.987 -0.175 0.964", "N 0.530 -0.365 -1.598", "Si -1.128 -0.851 -1.811", "F 2.959 -0.201 -1.187", "O 0.034 2.476 -0.561", "O -0.619 2.110 2.120", "O -1.059 -0.587 2.411", "H -0.580 -1.033 1.682", "H -1.295 -2.316 -1.985", "H -1.610 -0.180 -3.045", "H -1.983 -0.418 -0.679", "H 0.135 2.316 2.692", "H 0.223 1.576 -0.887", "H -0.776 1.141 2.247", "H -0.187 2.349 0.391", "H -1.993 -0.796 2.260", "H 0.953 0.094 -2.405"], "saddle 2": ["F -0.154 -1.123 0.276", "Si 1.303 -0.744 -0.569", "F 1.838 -2.313 -0.597", "F 1.952 -0.332 0.915", "N 0.353 -0.552 -2.024", "Si -1.323 -0.853 -2.241", "F 2.668 -0.087 -1.309", "O 0.647 1.664 -0.231", "O -0.229 2.138 2.346", "O -0.631 -0.523 2.878", "H -0.463 -0.815 1.956", "H -1.732 -2.242 -1.899", "H -1.634 -0.637 -3.681", "H -2.207 0.056 -1.460", "H 0.494 2.461 2.905", "H -0.123 1.797 -0.803", "H -0.388 1.207 2.642", "H 0.327 1.860 0.684", "H -1.556 -0.752 3.051", "H 0.858 -0.210 -2.839"], "intermediate 2": ["F -0.669 -1.542 -1.103", "Si -0.310 -0.884 0.421", "F -1.962 -0.960 0.828", "F 1.327 -0.691 -0.101", "N 0.017 0.079 1.883", "Si -1.083 0.457 3.136", "F 0.012 -2.419 1.053", "O -0.726 0.832 -0.524", "O 2.100 -0.732 -2.684", "O 0.127 1.123 -3.019", "H 0.993 0.304 2.062", "H -1.705 -0.724 3.804", "H -2.216 1.321 2.700", "H -0.344 1.207 4.192", "H -0.370 1.578 -0.017", "H 0.866 0.464 -3.043", "H -0.523 0.805 -3.663", "H 2.999 -0.371 -2.724", "H -0.419 0.937 -1.476", "H 1.886 -0.784 -1.725"], "saddle 3": ["F 1.352 -2.014 1.390", "Si 0.109 -0.892 1.167", "F 1.229 0.409 1.060", "F -0.023 -0.632 2.831", "N 0.190 -1.076 -0.713", "Si 1.530 -0.362 -1.609", "F -1.087 -2.085 1.206", "O -0.127 2.781 1.407", "O -1.286 0.368 0.964", "O -1.950 0.022 -1.418", "H -0.885 -0.595 -1.178", "H 1.347 1.104 -1.677", "H 2.858 -0.688 -1.040", "H 1.476 -0.907 -2.991", "H -0.168 3.390 0.653", "H 0.688 2.263 1.269", "H -1.002 1.306 1.117", "H 0.119 -2.075 -0.930", "H -1.716 0.319 0.010", "H -2.654 -0.636 -1.518"], "intermediate 3": ["F 2.163 -1.075 -0.247", "Si 1.150 0.051 0.544", "F 2.505 0.990 0.971", "F 1.273 -0.789 2.024", "N 0.065 1.423 1.488", "Si -1.724 1.244 1.392", "F 0.944 0.968 -0.865", "O -1.201 -1.258 -2.319", "O -0.317 -0.817 0.156", "O 1.498 -1.889 -2.829", "H 0.348 2.340 1.125", "H -2.289 2.418 2.105", "H -2.150 1.296 -0.017", "H -2.133 0.020 2.103", "H -1.488 -0.410 -2.688", "H -0.903 -1.049 -1.389", "H -0.451 -1.594 0.714", "H 0.365 1.431 2.470", "H 1.809 -1.614 -1.943", "H 0.537 -1.689 -2.795"], "saddle 4": ["F -3.646 0.178 -0.689", "Si -2.055 0.445 -0.418", "F -1.667 1.792 -1.283", "F -1.566 -0.482 -1.748", "N 1.014 1.186 -0.161", "Si 1.572 1.247 1.462", "F -2.327 1.439 0.922", "O -1.416 -0.748 0.578", "O 0.667 -2.495 0.214", "O 1.046 -1.364 -2.316", "H 1.069 -1.835 -1.452", "H 0.767 2.254 2.200", "H 3.007 1.622 1.645", "H 1.391 -0.093 2.073", "H 1.330 -2.236 0.872", "H 1.270 0.409 -0.770", "H -0.087 -1.872 0.361", "H -1.446 -0.516 1.518", "H 0.152 -0.977 -2.311", "H 0.924 2.045 -0.698"], "the products' complex": ["F -0.633 -0.357 -2.427", "Si 0.980 -0.052 -2.318", "F 1.061 -1.221 -1.069", "F 1.972 -1.001 -3.221", "N -1.371 -0.995 0.703", "Si -2.431 0.274 0.156", "F 0.841 1.015 -3.624", "O 1.570 1.149 -1.360", "O 0.300 -0.131 2.759", "O 2.365 0.784 1.229", "H -0.633 -1.266 0.045", "H -3.271 -0.065 -1.024", "H -1.605 1.459 -0.169", "H -3.344 0.596 1.282", "H 3.074 0.130 1.318", "H -0.353 -0.429 2.062", "H -0.147 0.585 3.235", "H 1.822 0.915 -0.433", "H 1.635 0.451 1.812", "H -1.832 -1.841 1.044"], "saddle 5": ["F -2.406 -0.737 -2.040", "Si -0.986 -0.011 -2.018", "F 0.000 -0.938 -2.861", "F -1.219 1.272 -2.954", "N -0.421 0.541 -0.554", "Si -0.259 2.183 0.012", "F 0.796 -1.322 1.158", "O -0.696 -2.602 -0.544", "O -0.148 -0.349 3.392", "O 2.961 -0.266 0.112", "H -0.021 -0.163 0.095", "H 0.940 2.856 -0.547", "H -0.140 2.131 1.487", "H -1.456 2.966 -0.378", "H 2.632 0.173 -0.686", "H 2.153 -0.680 0.515", "H -1.561 -2.727 -0.126", "H 0.215 -0.710 2.539", "H -0.125 -2.216 0.171", "H -0.258 0.599 3.226"], "intermediate 4": ["F 1.288 -2.290 -1.682", "Si 1.346 -1.097 -0.476", "F 1.910 -2.202 0.595", "F 2.503 -0.296 -1.320", "N -0.322 -0.751 -0.666", "Si -1.440 -1.484 -1.769", "F 0.206 -0.078 2.775", "O 1.556 0.141 0.840", "O -1.348 1.836 1.850", "O 0.723 2.610 0.228", "H -0.719 -0.031 -0.065", "H -1.606 -2.943 -1.548", "H -2.754 -0.829 -1.542", "H -1.065 -1.285 -3.193", "H 0.949 0.006 1.759", "H -0.108 2.433 0.737", "H 1.369 1.078 0.546", "H -0.840 1.080 2.248", "H -2.091 1.425 1.383", "H 0.446 2.676 -0.699"], "saddle 6": ["F 1.358 0.344 -2.546", "Si 0.207 0.333 -1.372", "F 0.233 -1.375 -1.370", "F 0.274 2.029 -1.283", "N -1.464 0.334 -1.771", "Si -2.487 -1.034 -2.039", "F 1.963 0.085 3.505", "O 0.827 0.267 0.218", "O 1.490 2.069 1.947", "O 1.347 -1.508 1.766", "H -1.905 1.247 -1.861", "H -2.617 -1.912 -0.847", "H -3.838 -0.506 -2.367", "H -2.043 -1.885 -3.173", "H 1.677 1.358 2.635", "H 1.025 1.092 0.775", "H 1.610 -0.884 2.570", "H 0.756 2.593 2.302", "H 0.556 -2.001 2.035", "H 1.030 -0.645 0.878"], "intermediate 5": ["F 1.231 1.288 2.634", "Si 0.912 0.514 1.216", "F 2.527 0.829 0.703", "F -0.685 0.194 1.795", "N 0.299 1.377 -0.142", "Si 1.202 2.119 -1.414", "F -2.818 0.233 -1.867", "O 1.209 -1.144 1.232", "O -2.433 -1.065 0.154", "O -0.438 -2.878 -0.122", "H -0.714 1.436 -0.227", "H 2.088 3.217 -0.949", "H 0.214 2.704 -2.360", "H 2.045 1.161 -2.176", "H 0.184 -2.310 0.397", "H -0.562 -3.674 0.417", "H 2.115 -1.365 0.969", "H -1.932 -0.517 0.797", "H -1.804 -1.814 -0.024", "H -2.642 -0.305 -1.030"], "saddle 7": ["F -0.797 2.295 -1.847", "Si -0.696 0.992 -0.864", "F 0.048 1.980 0.332", "F -1.359 0.015 -2.080", "N 0.809 -0.002 -0.942", "Si 1.334 -0.706 -2.503", "F 0.487 -1.926 0.527", "O -1.954 0.605 0.142", "O 0.105 1.292 3.077", "O -0.735 -1.352 2.796", "H 1.586 0.492 -0.489", "H 0.567 -1.939 -2.761", "H 2.770 -1.029 -2.336", "H 1.166 0.272 -3.598", "H -1.908 0.998 1.026", "H 0.633 -0.970 -0.189", "H -0.206 0.359 3.006", "H 0.148 1.594 2.151", "H -0.309 -1.596 1.935", "H -1.687 -1.372 2.618"], "intermediate 6": ["F -1.156 2.615 0.854", "Si 0.356 2.202 0.372", "F 0.891 2.874 -1.020", "F 1.008 3.451 1.270", "N -0.564 0.877 -0.798", "Si -1.753 -0.252 -0.035", "F 1.075 -1.363 0.430", "O 1.499 -0.893 -2.070", "O 1.221 1.056 1.135", "O 0.009 -3.457 1.555", "H 0.155 0.348 -1.325", "H -1.455 -0.393 1.400", "H -3.077 0.381 -0.222", "H -1.702 -1.546 -0.743", "H 1.445 -1.174 -1.116", "H 2.351 -0.439 -2.152", "H 1.159 0.085 0.871", "H -1.055 1.423 -1.516", "H -0.807 -3.150 1.975", "H 0.399 -2.644 1.135"], "saddle 8": ["F -0.194 0.328 2.818", "Si 0.415 -0.242 1.406", "F 1.977 -0.448 1.961", "F 0.153 -1.866 1.533", "N -1.351 -0.190 0.572", "Si -2.050 1.427 0.186", "F 1.468 -1.325 -0.828", "O 0.784 1.081 0.472", "O 3.152 0.573 -0.910", "O -0.782 -1.428 -1.974", "H -2.001 -0.741 1.145", "H -3.518 1.237 0.103", "H -1.733 2.374 1.271", "H -1.528 1.864 -1.120", "H 1.694 1.115 0.107", "H -1.273 -0.719 -0.326", "H 3.138 0.983 -1.787", "H 2.539 -0.224 -0.977", "H -1.040 -2.357 -2.065", "H 0.150 -1.442 -1.586"]}, "notes_on_the_results": {"doubts": ["For saddle 1: the surface is so flat that the vibrations don't confirm it as a saddle."]}, "run_times": ["search by a learned potential (OrbMol-v2) plus a model of solvation, 2 runs (10 to 20 atoms): 170 to 1,456 s each on 16 vCPUs (AMD EPYC, Intel Xeon).", "convergence of saddles, with the descents to their ends, by B3LYP-D4 in C-PCM water, in PySCF, 12 runs (20 atoms): 184 to 578 s each on 8 vCPUs (AMD EPYC, Intel Xeon).", "relaxation of the lowest candidates by B3LYP-D4 in C-PCM water, in PySCF, 12 runs (20 atoms): 32 to 317 s each on 8 vCPUs (AMD EPYC, Intel Xeon).", "vibrations by B3LYP-D4 in C-PCM water, in PySCF, 16 runs (20 atoms): 296 to 456 s each on 16 vCPUs (AMD EPYC, Intel Xeon).", "search by a learned potential (OrbMol-v2) plus a model of solvation, 4 runs (2 to 10 atoms): 11 to 213 s each on 4 vCPUs (AMD EPYC, Intel Xeon).", "relaxation of the lowest candidates by B3LYP-D4 in C-PCM water, in PySCF, 5 runs (2 to 10 atoms): 12 to 163 s each on 4 vCPUs (AMD EPYC, Intel Xeon).", "vibrations by B3LYP-D4 in C-PCM water, in PySCF, 5 runs (2 to 10 atoms): 7 to 110 s each on 4 vCPUs (AMD EPYC, Intel Xeon).", "def2-TZVPD single points in PySCF, in four functionals in SMD water, and in ωB97M-V also in C-PCM and a vacuum, 21 runs (2 to 20 atoms): 11 to 626 s each on 4 vCPUs (AMD EPYC, Intel Xeon)."]}